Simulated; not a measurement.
{"series": "Exchange of Me in TiCp2Me2 with a co-reactant, in the gas", "what_changes": "the co-reactant", "about": "These values are gathered from the members' own records, and the series may have further members that aren't given here. A pair of members is compared in the methods that have both. The methods disagree on it if two put it in opposite orders, each by more than any stated margin, and it's otherwise too close to tell if one is within that margin. Signs are counted likewise. A percentage is null where the mean size is within the margin. Agreement between methods doesn't show that they're right.", "quantities": [{"quantity": "the reaction's enthalpy at 298 K, in kJ/mol", "methods_and_checks": ["Single points, in Gaussian bases, on PBE0-D3(BJ) structures, with shared vibrational and spin–orbit terms. CCSD(T) is in a triple-zeta basis, with MP2's correction to quadruple zeta. A member may never have been made. The check that follows covers only the members that are marked as within it. On 30 measured exchange enthalpies (nearly all the mean, per ligand, of replacing all of a centre's halides, methyls or hydrides with HF or water), ωB97M-V is off by a mean of 5 kJ/mol (11%), and passes the marks that were set beforehand."], "members": [{"member": "H2, which leaves H on the centre and gives H–Me", "ωB97M-V": -48.9, "PBE0-D3(BJ)": -49.8, "r²SCAN-D4": -43.3, "ωB97M(2)": -46.4, "CCSD(T)": -44.0}, {"member": "SiH4, which leaves H on the centre and gives SiH3–Me", "ωB97M-V": -32.2, "PBE0-D3(BJ)": -32.7, "r²SCAN-D4": -28.0, "ωB97M(2)": -28.1, "CCSD(T)": -26.3}, {"member": "HF, which leaves F on the centre and gives H–Me", "ωB97M-V": -192.7, "PBE0-D3(BJ)": -190.7, "r²SCAN-D4": -210.2, "ωB97M(2)": -194.8, "CCSD(T)": -187.6}, {"member": "NH3, which leaves NH2 on the centre and gives H–Me", "ωB97M-V": -92.5, "PBE0-D3(BJ)": -95.4, "r²SCAN-D4": -104.6, "ωB97M(2)": -103.0, "CCSD(T)": -102.5}, {"member": "H2O, which leaves OH on the centre and gives H–Me", "ωB97M-V": -134.0, "PBE0-D3(BJ)": -134.1, "r²SCAN-D4": -150.1, "ωB97M(2)": -141.1, "CCSD(T)": -137.3}], "agreement": {"margin": 4.0, "all methods": {"on_each_member's_sign": {"agree": 5, "disagree": 0}, "on_each_pair's_order": {"agree": 10, "disagree": 0}}, "PBE0-D3(BJ) against ωB97M-V": {"on_each_member's_sign": {"agree": 5, "disagree": 0}, "on_each_pair's_order": {"agree": 10, "disagree": 0}, "mean_difference": -0.48, "mean_absolute_difference_as_percent_of_the_mean_size": 1.3, "mean_absolute_difference_in_changes_between_members_as_percent_of_their_mean_size": 2.6}, "r²SCAN-D4 against ωB97M-V": {"on_each_member's_sign": {"agree": 5, "disagree": 0}, "on_each_pair's_order": {"agree": 10, "disagree": 0}, "mean_difference": -7.18, "mean_absolute_difference_as_percent_of_the_mean_size": 11.1, "mean_absolute_difference_in_changes_between_members_as_percent_of_their_mean_size": 16.4}, "ωB97M(2) against ωB97M-V": {"on_each_member's_sign": {"agree": 5, "disagree": 0}, "on_each_pair's_order": {"agree": 10, "disagree": 0}, "mean_difference": -2.62, "mean_absolute_difference_as_percent_of_the_mean_size": 5.3, "mean_absolute_difference_in_changes_between_members_as_percent_of_their_mean_size": 9.6}, "CCSD(T) against ωB97M-V": {"on_each_member's_sign": {"agree": 5, "disagree": 0}, "on_each_pair's_order": {"agree": 10, "disagree": 0}, "mean_difference": 0.52, "mean_absolute_difference_as_percent_of_the_mean_size": 5.8, "mean_absolute_difference_in_changes_between_members_as_percent_of_their_mean_size": 9.9}}}, {"quantity": "the saddle point's enthalpy over the separate reactants at 298 K, in kJ/mol", "methods_and_checks": ["Single points, in Gaussian bases, on PBE0-D3(BJ) structures, with shared vibrational and spin–orbit terms. CCSD(T) is in a triple-zeta basis, with MP2's correction to quadruple zeta. A member may never have been made. The check that follows covers only the members that are marked as within it. A check on 9 measured activation energies (of β-hydride elimination from alkyls of B, Al and Ga, and of the decay of SiH4, Si2H6 and GeH4) missed its marks, as only 5 gave a saddle in PBE0. With ωB97M-V added for such saddles, 9 of the same cases give one, and ωB97M-V is off by a mean of 10 kJ/mol (6.3%), and most on Si2H6, whose saddle lies under its products. Its changes between like molecules are 83% off, and too few are clear for a verdict. Any complex of the two reactants isn't calculated here. Where a Lewis acid meets a base such as NH3 or H2O, the barrier from their complex can be higher by 100 kJ/mol or more."], "members": [{"member": "H2, which leaves H on the centre and gives H–Me", "note": "PBE0-D3(BJ) gave no saddle here that could be followed down to both sides, so for this barrier the structures and vibrations of the saddle and the reactants are ωB97M-V's.", "ωB97M-V": 100.0, "PBE0-D3(BJ)": 81.2, "r²SCAN-D4": 84.0, "ωB97M(2)": 85.8, "CCSD(T)": 86.1}, {"member": "SiH4, which leaves H on the centre and gives SiH3–Me", "ωB97M-V": 125.2, "PBE0-D3(BJ)": 104.5, "r²SCAN-D4": 111.5, "ωB97M(2)": 107.8, "CCSD(T)": 109.8}, {"member": "HF, which leaves F on the centre and gives H–Me", "ωB97M-V": 32.7, "PBE0-D3(BJ)": 26.6, "r²SCAN-D4": 12.1, "ωB97M(2)": 27.3, "CCSD(T)": 32.5}, {"member": "NH3, which leaves NH2 on the centre and gives H–Me", "ωB97M-V": 140.3, "PBE0-D3(BJ)": 123.8, "r²SCAN-D4": 114.3, "ωB97M(2)": 124.3, "CCSD(T)": 125.2}, {"member": "H2O, which leaves OH on the centre and gives H–Me", "ωB97M-V": 89.9, "PBE0-D3(BJ)": 78.7, "r²SCAN-D4": 63.5, "ωB97M(2)": 76.0, "CCSD(T)": 79.2}], "agreement": {"margin": 4.0, "all methods": {"on_each_member's_sign": {"agree": 5, "disagree": 0}, "on_each_pair's_order": {"agree": 8, "disagree": 0, "too_close_to_tell": 2}}, "PBE0-D3(BJ) against ωB97M-V": {"on_each_member's_sign": {"agree": 5, "disagree": 0}, "on_each_pair's_order": {"agree": 9, "disagree": 0, "too_close_to_tell": 1}, "mean_difference": -14.7, "mean_absolute_difference_as_percent_of_the_mean_size": 15.0, "mean_absolute_difference_in_changes_between_members_as_percent_of_their_mean_size": 14.7}, "r²SCAN-D4 against ωB97M-V": {"on_each_member's_sign": {"agree": 5, "disagree": 0}, "on_each_pair's_order": {"agree": 9, "disagree": 0, "too_close_to_tell": 1}, "mean_difference": -20.5, "mean_absolute_difference_as_percent_of_the_mean_size": 21.0, "mean_absolute_difference_in_changes_between_members_as_percent_of_their_mean_size": 14.1}, "ωB97M(2) against ωB97M-V": {"on_each_member's_sign": {"agree": 5, "disagree": 0}, "on_each_pair's_order": {"agree": 10, "disagree": 0}, "mean_difference": -13.4, "mean_absolute_difference_as_percent_of_the_mean_size": 13.7, "mean_absolute_difference_in_changes_between_members_as_percent_of_their_mean_size": 10.4}, "CCSD(T) against ωB97M-V": {"on_each_member's_sign": {"agree": 5, "disagree": 0}, "on_each_pair's_order": {"agree": 10, "disagree": 0}, "mean_difference": -11.1, "mean_absolute_difference_as_percent_of_the_mean_size": 11.3, "mean_absolute_difference_in_changes_between_members_as_percent_of_their_mean_size": 13.9}}}]}